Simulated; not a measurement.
{"formula": "Nd3Si2O8Cl", "space_group": "C2/c", "property": "relaxed structure and formation energy", "method": {"name": "r²SCAN", "program": "our DFT code", "known_error": "On compounds of trivalent lanthanides with 4f in the core in our tests, it missed measured volumes by 1.5% and five formation enthalpies by 0.1 eV per atom on average. Its competing phases and elements may have used one too. Put on one zero, their energies agreed within 0.13 meV per atom in nine of ten, but about one magnetic run in fifty ended in another state."}, "notes": ["A learned potential took the relaxation's first steps, and DFT finished it. No distortion of lower symmetry was looked for, except any that an order of spins or orbitals brings, so the crystal may be unstable against one.", "The hull is built from a list of measured and predicted phases of these elements, in the same method. Most of those were relaxed by a learned potential and then loosely by DFT, which in a few left the potential's cell as it was.", "A label such as Nd1 counts that element's sites, in the structure's order.", "Nd is calculated as trivalent, with its 4f electrons held in the core, so their moment and levels are left out. Its PAW file is pslibrary's, regenerated with an added f projector that was set by agreement with VASP.", "Holding 4f in the core leaves false steps in formation energy from one lanthanide to the next. In our tests against measurement, and relative to La₂O₃, the sesquioxides in plain r²SCAN are bound too weakly by 0.4 eV for each Pr, 0.25 for Nd and 0.1 for Sm, and too strongly by up to 0.1 for Tb to Er and 0.2 for Tm. Gd's and Lu's, with 4f in the valence, are 0.15 and 0.2 too weak on that scale. The steps are smaller in alloys. The energy above the hull mostly cancels these steps. A frozen 4f shell overstates the lanthanides' contraction. In our r²SCAN tests against measured cells, insulators' volumes were typically 2% too large with Pr or Nd and 1 to 2% too small with Dy to Tm, against 0.5% too large with Y, La or Lu.", "The gap in r²SCAN is usually too narrow, but the 4f levels that are left out, above all Pr's and Tb's, can really lie inside a wide gap, and make the real one narrower still."], "values": {"formation_energy_eV_per_atom": -3.447, "energy_above_hull_meV_per_atom": 0, "band_gap_eV": 5.82, "gap_is_direct": true, "least_direct_gap_eV": 5.82, "density_g_per_cm3": 5.49, "volume_Å3_per_atom": 14.09, "magnetic_order_without_4f_moments": "none", "dimensions_of_bonding": 3, "is_polar": false, "nearest_neighbours_Å": {"Si–O": 1.61, "Nd–O": 2.43, "Nd–Cl": 2.86}, "neighbours": {"Nd1": "8 O (2 at 2.52, 4 at 2.59 and 2 at 2.65 Å) and 1 Cl at 2.89 Å [1 more Cl at 3.53 Å]", "Nd2": "8 O at 2.43 to 2.80 Å and 1 Cl at 2.86 Å", "Si": "4 O (1 at 1.61, 1 at 1.62 and 2 at 1.64 Å) [SiO₄ tetrahedron, angles 106 to 119°]", "O1, O2, O3 and O4": "1 Si at 1.61 to 1.64 Å and 3 Nd at 2.43 to 2.80 Å", "Cl": "3 Nd (2 at 2.86 and 1 at 2.89 Å)"}, "shortest_distances_of_other_pairs_Å": {"Nd–Si": 3.15, "Si–Si": 3.69, "Nd–Nd": 3.84}, "lowest_mixture_of_other_formulas": [{"formula": "Nd2Si2O7", "space_group": "P2_1/c", "share_of_atoms": 0.786, "formation_energy_eV_per_atom": -3.446, "structure_is_from": "the Materials Project"}, {"formula": "NdOCl", "space_group": "P4/nmm", "share_of_atoms": 0.214, "formation_energy_eV_per_atom": -3.391, "structure_is_from": "the Materials Project"}], "energy_above_that_mixture_meV_per_atom": -13}, "measured": ["Measured at an unlisted temperature: a = 14.166 Å, b = 6.388 Å, c = 8.722 Å and β = 98.40° (Zeitschrift für anorganische und allgemeine Chemie 626, 2236, 2000; COD 1526629). The relaxed volume is 1.0% larger. In the measured cell, the relaxed fractional coordinates put every atom within 0.04 Å of its measured place.", "Measured: volume 13.94 Å³/atom (diffraction)."], "structure": {"cell": {"a": 14.138, "b": 6.423, "c": 8.778, "beta": 98.27}, "sites": [["Nd", "4e", 0, 0.0729, 0.25], ["Nd", "8f", 0.1861, 0.394, 0.672], ["Si", "8f", 0.1583, 0.0536, 0.0259], ["O", "8f", 0.0773, 0.1265, 0.5334], ["O", "8f", 0.1452, 0.2375, 0.1464], ["O", "8f", 0.1541, 0.1127, 0.8458], ["O", "8f", 0.238, 0.4416, 0.419], ["Cl", "4e", 0, 0.5234, 0.25]], "relaxed_in": "r²SCAN", "before_relaxation": {"source": "a measured one from the Crystallography Open Database", "space_group": "C2/c", "cell": {"a": 14.166, "b": 6.388, "c": 8.722, "beta": 98.4}, "sites": [["Nd", "4e", 0, 0.0746, 0.25], ["Nd", "8f", 0.1842, 0.3956, 0.67], ["Si", "8f", 0.1581, 0.0549, 0.0248], ["O", "8f", 0.0771, 0.1277, 0.5292], ["O", "8f", 0.1428, 0.2396, 0.1456], ["O", "8f", 0.1556, 0.1146, 0.8433], ["O", "8f", 0.2382, 0.4429, 0.4181], ["Cl", "4e", 0, 0.5269, 0.25]]}}, "notes_on_the_results": {"notes": ["Through its 8 O and 1 Cl, Nd1 shares edges with 8 Nd and 4 Si, and corners with 2 Nd. Through its 8 O and 1 Cl, Nd2 shares faces with 2 Nd, edges with 4 Nd and 3 Si, and corners with 4 Nd and 2 Si. Through its 4 O, Si shares edges with 5 Nd, and corners with 2 Nd.", "The formation energy is relative to double hcp Nd, diamond Si, O₂ molecules and Cl₂ molecules.", "Another structure of this formula, a measured one (COD 1526630) in space group Pnma, lies 1 meV per atom above the crystal, which counts as a tie, and its volume is about 4% larger.", "The relaxed crystal is itself among the listed phases, one from the Materials Project, and the Materials Project or the COD lists a sample in its space group.", "No moments survive from a start with parallel spins.", "The band gap is direct, at Γ."]}, "run_times": {"relaxation_and_ground_state": ["The learned potential PET-OMat, first guess at the structure, which DFT may not use (28 atoms): 14 s on 4 vCPUs (AMD EPYC).", "Our DFT code, r²SCAN single point, 2 runs (28 atoms): 9 s (30 k-points, spin-polarised) and 16 s (120 k-points) on 16 vCPUs (AMD EPYC).", "Our DFT code, r²SCAN relaxation (28 atoms, 30 k-points, 6 steps): 17 s on 16 vCPUs (AMD EPYC).", "Our DFT code, r²SCAN single point with band energies, 2 runs (28 atoms, 30 k-points): 9 s (bands at 14 k-points) and 22 s (bands at 78 k-points) on 16 vCPUs (AMD EPYC).", "Together these used 20 vCPU-minutes."]}}